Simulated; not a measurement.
{"formula": "Ca2As3", "space_group": "P2/c", "property": "orbital make-up of the electronic states", "method": {"name": "r²SCAN, with Löwdin's projections of the states", "program": "our DFT code", "known_error": "In our tests on 61 crystals, our DFT code and VASP agreed within 0.05 eV on a centre and 1 point on a share nine times in ten, but another choice of orbitals often changes a share by 10 to 60% of itself, and typically moves a centre by 0.1 eV, or by 0.3 for an early metal's d and 0.7 for a metal's p."}, "notes": ["Our DFT code projects the states on free atoms' orbitals, made orthogonal by Löwdin's method, and our own script averages over energy, so counts and shares are approximate.", "A shell's centre is the mean energy of the middle 80% of its filled states, over all its element's atoms, and its marks are the means around their 10% and 90% points. Its count includes its share of the bonds, so a formally empty shell has one too.", "Energies are from the valence-band top, and states are counted down to −17 eV. A shell may have gaps between its marks, so its centre is a mean and needn't be a level. Weight in a distant band can pull a mark far out, and the centre too.", "The shares of the highest filled and the lowest empty state are means over any states that are degenerate with them. Those within 0.3 eV can differ, since a flatter band nearby can outweigh that state.", "The rest of the states lies in shells that aren't named, such as most elements' outer s, or in no orbital, as between the atoms. Most metals' empty p shells aren't projected on, so their neighbours' counts and shares take in part of that weight.", "The empty d shell of Ca is projected on for the shares, and not for the counts.", "The d shell of Ca is wide enough to take in part of the neighbours' states, so its weight in the filled states can be too high."], "caution": "The crystal's structure or ground state is in some doubt; see the notes after the results.", "values": {"filled_shells": {"As 4s": {"electrons_per_atom": 1.8, "centre_eV": -10.46, "lower_mark_eV": -12.8, "upper_mark_eV": -6.1}, "As 4p": {"electrons_per_atom": 4.0, "centre_eV": -2.53, "lower_mark_eV": -5.8, "upper_mark_eV": -0.7}}, "shares_within_0.3_eV_of_the_valence_band_top_percent": {"As 4p": 76, "Ca 3d": 16, "As 4s": 4, "the rest": 3}, "shares_within_0.3_eV_of_the_conduction_band_bottom_percent": {"As 4p": 54, "Ca 3d": 28, "As 4s": 12, "the rest": 6}, "shares_of_the_highest_filled_state_percent": {"As 4p": 77, "Ca 3d": 14, "As 4s": 5, "the rest": 4}, "shares_of_the_lowest_empty_state_percent": {"As 4p": 58, "Ca 3d": 23, "As 4s": 13, "the rest": 6}}, "structure": {"cell": {"a": 11.997, "b": 5.825, "c": 18.099, "beta": 130.49}, "sites": [["Ca", "2e", 0, 0.0362, 0.25], ["Ca", "2f", 0.5, 0.0951, 0.25], ["Ca", "4g", 0.1349, 0.2615, 0.5105], ["Ca", "4g", 0.2393, 0.4536, 0.2488], ["Ca", "4g", 0.3748, 0.2448, 0.0005], ["As", "4g", 0.0755, 0.4566, 0.8412], ["As", "4g", 0.1614, 0.0484, 0.6738], ["As", "4g", 0.188, 0.2226, 0.0796], ["As", "4g", 0.2834, 0.27, 0.4213], ["As", "4g", 0.3961, 0.0991, 0.8447], ["As", "4g", 0.4543, 0.3951, 0.6661]], "relaxed_in": "r²SCAN", "starting_structure": "a calculated one from the Materials Project"}, "ground_state": {"method": "r²SCAN", "program": "our DFT code", "energy_above_hull_meV_per_atom": 7, "magnetic_order": "none"}, "notes_on_the_results": {"notes": ["The remaining notes are on the crystal's structure and ground state.", "In r²SCAN, a gap as narrow as this crystal's is often half the real one, or less."]}, "run_times": {"this_property": ["Our DFT code, r²SCAN single point with density of states, 2 runs (40 atoms, 45 k-points, 200-point k-mesh for the density of states): 4.3 to 4.4 min each on 16 vCPUs (AMD EPYC).", "Of these, the runs added for the analysis of the shells (methods run: r²SCAN) used 70 vCPU-minutes.", "Of these, the runs added for the analysis of the band edges (methods run: r²SCAN) used 70 vCPU-minutes.", "A calculation may also rest on runs that weren't added for it."]}}